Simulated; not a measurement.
{"formula": "MgRu2Ge2", "space_group": "P4/mbm", "property": "Bader charges", "method": {"name": "r²SCAN, with Bader's analysis of the density", "program": "our DFT code", "known_error": "In our tests on over 100 crystals, our DFT code's and VASP's mean charges of an element differed by 0.01 e in the median, and by about 0.3 e at most, in perchlorates, where our DFT code's match a calculation with all the electrons."}, "notes": ["A Bader charge is not an oxidation state: in a salt it's usually smaller, and in an alloy it also counts how the atoms share the space.", "Our own script averages the atoms' charges, and gives any maximum of the density on a bond between two like atoms of a non-metal or metalloid to those atoms.", "Electrons between the atoms, as in an electride, count as an atom's unless the density has a maximum there."], "values": {"mean_charges_e": {"Mg": 1.61, "Ru": -0.75, "Ge": -0.06}, "mean_basin_volumes_Å3": {"Mg": 5.8, "Ru": 19.2, "Ge": 15.0}}, "structure": {"cell": {"a": 7.127, "c": 2.924}, "sites": [["Mg", "2a", 0, 0, 0], ["Ru", "4h", 0.1515, 0.6515, 0.5], ["Ge", "4g", 0.3569, 0.8569, 0]], "relaxed_in": "r²SCAN", "starting_structure": "a calculated one from the Alexandria database"}, "ground_state": {"method": "r²SCAN", "program": "our DFT code", "energy_above_hull_meV_per_atom": 79, "magnetic_order": "none"}, "run_times": {"this_property": ["Our DFT code, r²SCAN single point with Bader charges (10 atoms, 550 k-points): 26 s on 4 vCPUs (AMD EPYC)."]}}